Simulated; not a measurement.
{"formula": "La4PtGa", "space_group": "P2_1/m", "property": "electric field gradients and quadrupole couplings", "method": {"name": "r²SCAN", "program": "dft", "known_error": "These runs use the DFT code's usual PAW data, as the ground state did."}, "notes": ["The gradients are for atoms at rest. Vzz is the tensor's principal value of largest size. A coupling is the size of eQVzz/h, for the isotope's tabulated quadrupole moment Q (Stone, IAEA, INDC(NDS)-0833, 2021). A site's number counts its element's sites in the structure's order.", "Spin–orbit coupling is left out, which can move the gradients at and beside Pt. In our tests it moved some heavy elements' by next to nothing, and Bi's in Bi₂Se₃ by over half.", "At La1, La2, La3 and Ga, a coarser mesh of k-points may change the gradient by up to a quarter, or by 0.04 × 10²¹ V/m² where it is small.", "We haven't compared a gradient at Pt with measurement, so the known error doesn't cover it.", "The gradients are those of the magnetic state, whose order, uneven filling of the orbitals or slight distortion can give a site a gradient or an asymmetry that the structure's symmetry forbids. Where it makes a site's atoms differ, the largest is given. An NQR line leaves out the hyperfine field of that order, which would split it."], "caution": "The crystal's structure or ground state is in some doubt; see the notes after the results.", "structure": {"cell": {"a": 6.615, "b": 7.15, "c": 8.47, "beta": 109.15}, "sites": [["La", "2e", 0.0646, 0.25, 0.4078], ["La", "2e", 0.0833, 0.25, 0.8782], ["La", "4f", 0.4896, 0.0028, 0.2639], ["Pt", "2e", 0.7298, 0.25, 0.5584], ["Ga", "2e", 0.7167, 0.25, 0.0548]], "relaxed_in": "r²SCAN", "starting_structure": "a calculated one from the Alexandria database"}, "values": {"sites": {"La1": {"Vzz_1e21_V_per_m2": -2.15, "asymmetry": 0.21, "isotope": "139La", "quadrupole_coupling_size_MHz": 10.7, "highest_NQR_line_MHz": 2.29}, "La2": {"Vzz_1e21_V_per_m2": -1.24, "asymmetry": 0.36, "isotope": "139La", "quadrupole_coupling_size_MHz": 6.18, "highest_NQR_line_MHz": 1.31}, "La3": {"Vzz_1e21_V_per_m2": 17.8, "asymmetry": 0.12, "isotope": "139La", "quadrupole_coupling_size_MHz": 88.9, "highest_NQR_line_MHz": 19.0}, "Pt": {"Vzz_1e21_V_per_m2": 30.9, "asymmetry": 0.68, "Vzz_axis": "along c"}, "Ga": {"Vzz_1e21_V_per_m2": -3.02, "asymmetry": 0.12, "isotope": "69Ga", "quadrupole_coupling_size_MHz": 12.5, "highest_NQR_line_MHz": 6.26}}}, "ground_state": {"method": "r²SCAN", "program": "dft", "energy_above_hull_meV_per_atom": 77, "magnetic_order": "ferromagnetic", "kind_of_order_is_decided_in_this_method": false}, "notes_on_the_results": {"notes": ["By Löwdin's projections in the DFT code, Pt's d orbitals hold 8.92 electrons, and dxy + dx²−y² − (dxz + dyz)/2 − dz² is +0.03, with z along the axis of Vzz. These counts move charge from anions to cations, so they compare only between sites with like neighbours, and to about 0.03 electron. A positive imbalance makes Vzz more positive, but uneven p orbitals, which aren't counted, often outweigh it.", "The gradient at Pt is what is left of large parts that cancel.", "The remaining notes are on the crystal's structure and ground state.", "The magnetic order is undecided, since a rougher run with opposed spins, which are slight within the atomic spheres, ended near or below parallel spins and wasn't followed up. DFT often gives a metal weak moments that the real one lacks, so this one's may not be real."]}, "run_times": {"this_property": ["r²SCAN single point with electric field gradients (12 atoms, 528 k-points, spin-polarised): 6.2 min on 16 vCPUs (Intel Xeon).", "r²SCAN single point with electric field gradients on a coarser k-mesh as a check (12 atoms, 240 k-points, spin-polarised): 2.0 min on 16 vCPUs (Intel Xeon).", "r²SCAN single point, 2 runs (12 atoms, 240 k-points, spin-polarised): 1.7 to 4.1 min each on 16 vCPUs (AMD EPYC).", "Together these used 3.7 vCPU-hours."]}}